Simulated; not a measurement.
{"formula": "C4H8BF4N5", "space_group": "P-1", "property": "spin–orbit splittings at the band edges", "method": {"name": "r²SCAN with spin–orbit coupling", "program": "dft", "known_error": "In our tests on 11 semiconductors with no atom heavier than tellurium, r²SCAN's split-off energies were typically 5% under the measured ones (in Carrier and Wei, arXiv:cond-mat/0403409), while its gaps are usually too narrow, and its spin splittings have had only one test against measurement (Sakano et al., arXiv:1205.3005)."}, "notes": ["The bands, and so the gap, were made self-consistent with spin–orbit coupling, with no atom moved.", "The crystal has an inversion, which with time reversal keeps every level twofold, so no band's spins are split.", "Coordinates of k are in the reciprocal axes of the conventional cell.", "The remaining notes are on the crystal's structure and ground state.", "In a crystal of molecules, the gap in r²SCAN+rVV10 was typically 35 to 45% narrower than by G₀W₀ in our tests."], "values": {"r²SCAN_gap_without_the_coupling_eV": 4.23, "r²SCAN_gap_with_the_coupling_eV": 4.22, "valence_top_at": "near k = (−0.06, 0.27, 0.33)", "conduction_bottom_at": "zone-boundary point k = (0.5, 0, 0)", "valence_spin_splitting_meV": 0, "valence_spin_splitting_coefficient_α_eV_Å": 0, "conduction_spin_splitting_meV": 0, "conduction_spin_splitting_coefficient_α_eV_Å": 0}, "structure": {"cell": {"a": 6.703, "b": 8.257, "c": 8.269, "alpha": 62.7, "beta": 84.5, "gamma": 81.68}, "sites": [["C", "2i", 0.0175, 0.282, 0.4325], ["C", "2i", 0.1316, 0.8325, 0.7356], ["C", "2i", 0.1213, 0.8619, 0.8998], ["C", "2i", 0.2677, 0.8566, 0.4638], ["H", "2i", -0.0349, 0.8912, 0.9375], ["H", "2i", 0.12, 0.3081, 0.1768], ["H", "2i", 0.1723, 0.3759, 0.5618], ["H", "2i", 0.1863, 0.7374, 1.0137], ["H", "2i", 0.2068, 0.9737, 0.8755], ["H", "2i", 0.2765, 0.4089, 0.349], ["H", "2i", 0.4198, 0.8923, 0.2278], ["H", "2i", 0.5213, 0.9814, 0.3552], ["B", "2i", 0.3536, 0.3681, 0.8705], ["N", "2i", 0.0138, 0.2572, 0.2798], ["N", "2i", 0.124, 0.7749, 0.4371], ["N", "2i", 0.1676, 0.3607, 0.4473], ["N", "2i", 0.2735, 0.8918, 0.6103], ["N", "2i", 0.4135, 0.9146, 0.3389], ["F", "2i", 0.1802, 0.366, 0.7884], ["F", "2i", 0.2919, 0.4253, 1.0064], ["F", "2i", 0.4552, 0.1911, 0.9506], ["F", "2i", 0.5235, 0.5099, 0.2606]], "relaxed_in": "r²SCAN+rVV10", "starting_structure": "a measured one from the Crystallography Open Database"}, "ground_state": {"method": "r²SCAN+rVV10", "program": "dft", "energy_above_hull_meV_per_atom": 63, "magnetic_order": "none"}, "notes_on_the_results": {"notes": ["Without the coupling, neither edge is a threefold level that lies clear of the other bands, so no split-off energy is given.", "The remaining notes are on the crystal's structure and ground state.", "Its volume ends 9% smaller than in the measured structure from which it began. The calculation leaves out thermal and zero-point expansion."]}, "run_times": {"this_property": ["r²SCAN single point, 2 runs (44 atoms): 7 s (36 k-points) and 17 s (120 k-points) on 16 vCPUs (AMD EPYC).", "r²SCAN single point with band energies, 2 runs (44 atoms, 36 k-points): 9 s (bands at 52 k-points) and 16 s (bands at 117 k-points) on 16 vCPUs (AMD EPYC).", "r²SCAN+SOC single point with band energies (44 atoms, 36 k-points, with a search for the band edges over many further k-points): 22 s on 16 vCPUs (AMD EPYC).", "Together these used 19 vCPU-minutes."]}}